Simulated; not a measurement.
{"formula": "CaIn2F8", "space_group": "C2/m", "property": "Bader charges", "method": {"name": "r²SCAN, with Bader's analysis of the density", "program": "our DFT code", "known_error": "In our tests on over 100 crystals, our DFT code's and VASP's mean charges of an element differed by 0.01 e in the median, and by about 0.3 e at most, in perchlorates, where our DFT code's match a calculation with all the electrons."}, "notes": ["A Bader charge is not an oxidation state: in a salt it's usually smaller, and in an alloy it also counts how the atoms share the space.", "Our own script averages the atoms' charges, and gives any maximum of the density on a bond between two like atoms of a non-metal or metalloid to those atoms.", "The remaining notes are on the crystal's structure and ground state.", "The gap of a halide in r²SCAN is typically 25 to 35% too narrow, by our tests."], "structure": {"cell": {"a": 9.916, "b": 7.458, "c": 4.3, "beta": 100.94}, "sites": [["Ca", "2a", 0, 0, 0], ["In", "4i", 0.3533, 0, 0.692], ["F", "4i", 0.1506, 0, 0.6878], ["F", "4i", 0.4147, 0, 0.2319], ["F", "8j", 0.1298, 0.2347, 0.2342]], "relaxed_in": "r²SCAN", "starting_structure": "a calculated one from the Alexandria database"}, "values": {"mean_charges_e": {"Ca": 1.71, "In": 2.21, "F": -0.77}, "mean_basin_volumes_Å3": {"Ca": 11.7, "In": 11.8, "F": 15.1}}, "ground_state": {"method": "r²SCAN", "program": "our DFT code", "energy_above_hull_meV_per_atom": 100, "magnetic_order": "none"}, "notes_on_the_results": {"notes": ["The remaining notes are on the crystal's structure and ground state.", "Another structure of this formula, one from Alexandria in space group C2/m too but with its atoms arranged differently, lies 67 meV per atom below the crystal."]}, "run_times": {"this_property": ["Our DFT code, r²SCAN single point with Bader charges (11 atoms, 252 k-points): 19 s on 4 vCPUs (AMD EPYC)."]}}